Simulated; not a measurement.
{"formula": "C7H5FO2", "space_group": "P2_1/c", "property": "Bader charges", "method": {"name": "r²SCAN+rVV10, with Bader's analysis of the density", "program": "our DFT code", "known_error": "In our tests on over 100 crystals, our DFT code's and VASP's mean charges of an element differed by 0.01 e in the median, and by about 0.3 e at most, in perchlorates, where our DFT code's match a calculation with all the electrons."}, "notes": ["Sites are numbered by element in the order of the structure's list, and are given only where an element's atoms differ by 0.05 e or more.", "A Bader charge is not an oxidation state: in a salt it's usually smaller, and in an alloy it also counts how the atoms share the space.", "Our own script averages the atoms' charges, and gives any maximum of the density on a bond between two like atoms of a non-metal or metalloid to those atoms.", "The remaining notes are on the crystal's structure and ground state.", "In a crystal of molecules, the gap in r²SCAN+rVV10 was typically 35 to 45% narrower than by G₀W₀ in our tests."], "values": {"mean_charges_e": {"C": 0.31, "H": 0.2, "O": -1.24, "F": -0.69}, "charges_of_unlike_sites_e": {"C1": 0.01, "C2": -0.03, "C3": -0.02, "C4": 0.01, "C5": 0.02, "C6": 0.5, "C7": 1.66, "H1": 0.11, "H2": 0.05, "H3": 0.1, "H4": 0.08, "H5": 0.66}, "mean_basin_volumes_Å3": {"C": 9.5, "H": 5.2, "O": 16.5, "F": 15.6}}, "structure": {"cell": {"a": 6.337, "b": 3.62, "c": 25.312, "beta": 103.29}, "sites": [["C", "4e", 0.0467, 0.4024, 0.3657], ["C", "4e", 0.057, 0.6776, 0.6877], ["C", "4e", 0.0584, 0.6679, 0.5932], ["C", "4e", 0.2646, 0.6736, 0.2], ["C", "4e", 0.2673, 0.6797, 0.104], ["C", "4e", 0.3662, 0.604, 0.1582], ["C", "4e", 0.3721, 0.5982, 0.0591], ["H", "4e", 0.0201, 0.108, 0.9486], ["H", "4e", 0.0246, 0.1242, 0.7798], ["H", "4e", 0.2074, 0.5218, 0.3751], ["H", "4e", 0.3485, 0.6098, 0.2413], ["H", "4e", 0.3469, 0.6588, 0.9827], ["O", "4e", 0.267, 0.7277, 0.0118], ["O", "4e", 0.4579, 0.5795, 0.9349], ["F", "4e", 0.4326, -0.0391, 0.3283]], "relaxed_in": "r²SCAN+rVV10", "starting_structure": "a measured one from the Crystallography Open Database"}, "ground_state": {"method": "r²SCAN+rVV10", "program": "our DFT code", "energy_above_hull_meV_per_atom": 234, "magnetic_order": "none"}, "notes_on_the_results": {"notes": ["The remaining notes are on the crystal's structure and ground state.", "Its volume ends 8% smaller than in the measured structure from which it began. The calculation leaves out thermal and zero-point expansion."]}, "run_times": {"this_property": ["Our DFT code, r²SCAN+rVV10 single point with Bader charges (60 atoms, 80 k-points): 40 s on 16 vCPUs (Intel Xeon)."]}}